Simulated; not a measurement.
{"material": "amorphous Al₀.₈Nd₀.₂O₁.₅ on GaN", "family": "amorphous insulators on GaN and silicon carbide", "design": {"channel": "GaN", "host": "Al", "guest": "Nd", "share": 0.2, "nitrogen": 0}, "what": "one periodic stack of amorphous Al₀.₈Nd₀.₂O₁.₅ and GaN(0001), with two interfaces", "formula": "Al40Ga120Nd10H18N120O84", "method": "Quenched from the melt with the learned potential PET-MAD, and partly relaxed in r²SCAN (our DFT code) with the channel's inner planes held. The barriers use this stack's line-up, HSE06 edges for the channel, and dielectric-dependent PBE0 edges for the vibrating glass. The channel is two mirrored halves, whose backs are capped with hydrogen and face each other across a gap.", "check_against_measurements": {"summary": "Barriers for holes were compared with 18 photoemission values from three groups, mostly of simple oxides on GaN. A change of insulator within one group's values was 0.63 eV off, against 1.03 eV for predicting no change, but among the metal oxides alone it was hardly better than predicting no change. Barriers for electrons failed the same check (1.6 eV off, no better than no change), and oxynitrides, the interface's own dipole and the other properties are unchecked.", "properties": {"barrier for holes": {"bar": "missed, with an error in a change of 0.63 eV, where 0.5 was allowed and predicting no change gives 1.03", "least_change_taken_as_resolved": "0.65 eV"}}, "failed": {"barrier for electrons": "an error in a change of 1.63 eV, against a bar of 0.50 and 1.60 for predicting no change"}}, "known_limit": "Against 12 measured cases on GaN and SiC, ten of this method's conduction edges were within about 0.8 eV, as often high as low. MgO's was about 3 eV too low, and that of an oxide of Al and Ti 1.5 eV too high. So a change in the barrier for electrons between insulators was no better than predicting none. Where our DFT code holds a lanthanide's 4f shell in the core, it uses pslibrary's PAW files with an added f projector. That projector was set by agreement with VASP, so a repeat in VASP isn't wholly independent.", "caveats": ["The learned potential treated Nd as La. DFT has Nd with its 4f shell in the core, so the edges leave out any 4f levels.", "By our own rule, a cell is partly crystallised if its cations' strongest Bragg peak is over half a perfect crystal's. Glassy ones have 0.15 to 0.4 of it, and some lie between.", "The hybrid's gaps of these glasses can miss those of real films by about 2 eV either way. Silica's is 9.9 eV against a measured 8.9 (Afanas'ev and Stesmans, 2000), and MgO's barriers on GaN are 2.3 eV for holes and 0.1 for electrons, against a measured 1.2 and 2.8 (Supardan and colleagues, 2019)."], "against_photoemission": "This very pair wasn't compared. In the check's Al₂O₃ on GaN, the insulator's conduction edge over the channel's valence edge is 0.13 eV above the median of 3 series of measurements (whose values span 0.8 eV), and the barrier for holes is within 0.1 eV of the median of 2 series of measurements (whose values span 0.8 eV). This design may miss by another amount.", "quench_ps": 13.8, "partly_crystallised": false, "strongest_bragg_peak_of_the_cations": 0.173, "barriers_ev": {"electrons": 2.039, "holes": 1.535}, "r2scan_gap_at_one_k_point_ev": 1.956, "largest_force_left_ev_angstrom": 0.11, "structure_from_learned_potential": {"lattice_angstrom": [[9.567, 5.524, 0.0], [-9.567, 5.524, 0.0], [0.0, 0.0, 46.644]], "sites_fractional": [["Ga", 0.002, 0.4983, 0.6011], ["Ga", 0.1618, 0.8269, 0.5969], ["Ga", 0.0045, 0.0001, 0.6015], ["Ga", 0.169, 0.3297, 0.6025], ["Ga", 0.3378, 0.6639, 0.5998], ["Ga", 0.3357, 0.1648, 0.601], ["Ga", 0.5046, 0.498, 0.5986], ["Ga", 0.6726, 0.8348, 0.6012], ["Ga", 0.4953, 0.9914, 0.6026], ["Ga", 0.6698, 0.3323, 0.6047], ["Ga", 0.8323, 0.6633, 0.5998], ["Ga", 0.8325, 0.1627, 0.601], ["N", 0.169, 0.661, 0.5872], ["N", 0.3335, 0.9954, 0.5872], ["N", 0.1694, 0.1657, 0.5878], ["N", 0.334, 0.4961, 0.5871], ["N", 0.5037, 0.8323, 0.5881], ["N", 0.5048, 0.3295, 0.5881], ["N", 0.6679, 0.6671, 0.5865], ["N", 0.8383, 0.0013, 0.5871], ["N", 0.6613, 0.1615, 0.5894], ["N", 0.8347, 0.4967, 0.588], ["N", 0.9972, 0.8311, 0.5863], ["N", 0.0026, 0.3318, 0.5886], ["Ga", 0.1667, 0.665, 0.5451], ["Ga", 0.3345, 0.0002, 0.5455], ["Ga", 0.1668, 0.1666, 0.546], ["Ga", 0.3328, 0.4989, 0.5455], ["Ga", 0.5011, 0.834, 0.5458], ["Ga", 0.5012, 0.3323, 0.546], ["Ga", 0.667, 0.6673, 0.5452], ["Ga", 0.8343, 0.0004, 0.5457], ["Ga", 0.6655, 0.1663, 0.5467], ["Ga", 0.833, 0.499, 0.546], ["Ga", 0.9988, 0.8335, 0.545], ["Ga", 0.0008, 0.3331, 0.5462], ["N", 0.0, 0.5, 0.5321], ["N", 0.1667, 0.8333, 0.5321], ["N", 0.0, 0.0, 0.5321], ["N", 0.1667, 0.3333, 0.5321], ["N", 0.3333, 0.6667, 0.5321], ["N", 0.3333, 0.1667, 0.5321], ["N", 0.5, 0.5, 0.5321], ["N", 0.6667, 0.8333, 0.5321], ["N", 0.5, 0.0, 0.5321], ["N", 0.6667, 0.3333, 0.5321], ["N", 0.8333, 0.6667, 0.5321], ["N", 0.8333, 0.1667, 0.5321], ["Ga", 0.0, 0.5, 0.4902], ["Ga", 0.1667, 0.8333, 0.4902], ["Ga", 0.0, 0.0, 0.4902], ["Ga", 0.1667, 0.3333, 0.4902], ["Ga", 0.3333, 0.6667, 0.4902], ["Ga", 0.3333, 0.1667, 0.4902], ["Ga", 0.5, 0.5, 0.4902], ["Ga", 0.6667, 0.8333, 0.4902], ["Ga", 0.5, 0.0, 0.4902], ["Ga", 0.6667, 0.3333, 0.4902], ["Ga", 0.8333, 0.6667, 0.4902], ["Ga", 0.8333, 0.1667, 0.4902], ["N", 0.1667, 0.6667, 0.4764], ["N", 0.3333, 1.0, 0.4764], ["N", 0.1667, 0.1667, 0.4764], ["N", 0.3333, 0.5, 0.4764], ["N", 0.5, 0.8333, 0.4764], ["N", 0.5, 0.3333, 0.4764], ["N", 0.6667, 0.6667, 0.4764], ["N", 0.8333, 1.0, 0.4764], ["N", 0.6667, 0.1667, 0.4764], ["N", 0.8333, 0.5, 0.4764], ["N", 0.0, 0.8333, 0.4764], ["N", 1.0, 0.3333, 0.4764], ["Ga", 0.1667, 0.6667, 0.4345], ["Ga", 0.3333, 1.0, 0.4345], ["Ga", 0.1667, 0.1667, 0.4345], ["Ga", 0.3333, 0.5, 0.4345], ["Ga", 0.5, 0.8333, 0.4345], ["Ga", 0.5, 0.3333, 0.4345], ["Ga", 0.6667, 0.6667, 0.4345], ["Ga", 0.8333, 1.0, 0.4345], ["Ga", 0.6667, 0.1667, 0.4345], ["Ga", 0.8333, 0.5, 0.4345], ["Ga", 0.0, 0.8333, 0.4345], ["Ga", 1.0, 0.3333, 0.4345], ["N", 0.0, 0.5, 0.4208], ["N", 0.1667, 0.8333, 0.4208], ["N", 0.0, 0.0, 0.4208], ["N", 0.1667, 0.3333, 0.4208], ["N", 0.3333, 0.6667, 0.4208], ["N", 0.3333, 0.1667, 0.4208], ["N", 0.5, 0.5, 0.4208], ["N", 0.6667, 0.8333, 0.4208], ["N", 0.5, 0.0, 0.4208], ["N", 0.6667, 0.3333, 0.4208], ["N", 0.8333, 0.6667, 0.4208], ["N", 0.8333, 0.1667, 0.4208], ["Ga", 0.0, 0.5, 0.3788], ["Ga", 0.1667, 0.8333, 0.3788], ["Ga", 0.0, 0.0, 0.3788], ["Ga", 0.1667, 0.3333, 0.3788], ["Ga", 0.3333, 0.6667, 0.3788], ["Ga", 0.3333, 0.1667, 0.3788], ["Ga", 0.5, 0.5, 0.3788], ["Ga", 0.6667, 0.8333, 0.3788], ["Ga", 0.5, 0.0, 0.3788], ["Ga", 0.6667, 0.3333, 0.3788], ["Ga", 0.8333, 0.6667, 0.3788], ["Ga", 0.8333, 0.1667, 0.3788], ["N", 0.1667, 0.6667, 0.3651], ["N", 0.3333, 1.0, 0.3651], ["N", 0.1667, 0.1667, 0.3651], ["N", 0.3333, 0.5, 0.3651], ["N", 0.5, 0.8333, 0.3651], ["N", 0.5, 0.3333, 0.3651], ["N", 0.6667, 0.6667, 0.3651], ["N", 0.8333, 1.0, 0.3651], ["N", 0.6667, 0.1667, 0.3651], ["N", 0.8333, 0.5, 0.3651], ["N", 0.0, 0.8333, 0.3651], ["N", 1.0, 0.3333, 0.3651], ["H", 0.3333, 1.0, 0.3432], ["H", 0.1667, 0.1667, 0.3432], ["H", 0.3333, 0.5, 0.3432], ["H", 0.5, 0.8333, 0.3432], ["H", 0.6667, 0.6667, 0.3432], ["H", 0.6667, 0.1667, 0.3432], ["H", 0.8333, 0.5, 0.3432], ["H", 0.0, 0.8333, 0.3432], ["H", 1.0, 0.3333, 0.3432], ["Ga", 0.0045, 0.5068, 0.9982], ["Ga", 0.1683, 0.8327, 0.001], ["Ga", 0.0068, 0.0035, 0.9981], ["Ga", 0.1744, 0.3372, 0.9981], ["Ga", 0.3368, 0.6692, 0.0022], ["Ga", 0.3337, 0.1665, 0.9998], ["Ga", 0.5082, 0.4972, 0.003], ["Ga", 0.6715, 0.8317, 0.0024], ["Ga", 0.5046, 0.9979, 0.9991], ["Ga", 0.675, 0.3298, 0.0002], ["Ga", 0.836, 0.668, 0.9999], ["Ga", 0.8314, 0.1574, 0.9963], ["N", 0.1673, 0.6658, 0.015], ["N", 0.3377, 0.0012, 0.0125], ["N", 0.1721, 0.1721, 0.0138], ["N", 0.3393, 0.4997, 0.0135], ["N", 0.5048, 0.8335, 0.0149], ["N", 0.5039, 0.3271, 0.0143], ["N", 0.6716, 0.6665, 0.0151], ["N", 0.8392, 0.001, 0.0133], ["N", 0.6718, 0.1624, 0.0135], ["N", 0.8363, 0.5011, 0.0134], ["N", 0.0017, 0.8355, 0.0137], ["N", 0.0011, 0.3326, 0.0094], ["Ga", 0.1659, 0.6662, 0.0561], ["Ga", 0.3344, 0.0005, 0.0552], ["Ga", 0.1674, 0.1674, 0.0553], ["Ga", 0.3335, 0.4994, 0.0557], ["Ga", 0.5006, 0.8337, 0.0562], ["Ga", 0.5004, 0.3315, 0.0559], ["Ga", 0.668, 0.6671, 0.0565], ["Ga", 0.8351, 0.0013, 0.0552], ["Ga", 0.6676, 0.1657, 0.0552], ["Ga", 0.8338, 0.5004, 0.0554], ["Ga", 1.0, 0.8341, 0.0554], ["Ga", 0.9997, 0.3329, 0.054], ["N", 0.0, 0.5, 0.0694], ["N", 0.1667, 0.8333, 0.0694], ["N", 0.0, 0.0, 0.0694], ["N", 0.1667, 0.3333, 0.0694], ["N", 0.3333, 0.6667, 0.0694], ["N", 0.3333, 0.1667, 0.0694], ["N", 0.5, 0.5, 0.0694], ["N", 0.6667, 0.8333, 0.0694], ["N", 0.5, 0.0, 0.0694], ["N", 0.6667, 0.3333, 0.0694], ["N", 0.8333, 0.6667, 0.0694], ["N", 0.8333, 0.1667, 0.0694], ["Ga", 0.0, 0.5, 0.1114], ["Ga", 0.1667, 0.8333, 0.1114], ["Ga", 0.0, 0.0, 0.1114], ["Ga", 0.1667, 0.3333, 0.1114], ["Ga", 0.3333, 0.6667, 0.1114], ["Ga", 0.3333, 0.1667, 0.1114], ["Ga", 0.5, 0.5, 0.1114], ["Ga", 0.6667, 0.8333, 0.1114], ["Ga", 0.5, 0.0, 0.1114], ["Ga", 0.6667, 0.3333, 0.1114], ["Ga", 0.8333, 0.6667, 0.1114], ["Ga", 0.8333, 0.1667, 0.1114], ["N", 0.1667, 0.6667, 0.1251], ["N", 0.3333, 1.0, 0.1251], ["N", 0.1667, 0.1667, 0.1251], ["N", 0.3333, 0.5, 0.1251], ["N", 0.5, 0.8333, 0.1251], ["N", 0.5, 0.3333, 0.1251], ["N", 0.6667, 0.6667, 0.1251], ["N", 0.8333, 1.0, 0.1251], ["N", 0.6667, 0.1667, 0.1251], ["N", 0.8333, 0.5, 0.1251], ["N", 0.0, 0.8333, 0.1251], ["N", 1.0, 0.3333, 0.1251], ["Ga", 0.1667, 0.6667, 0.167], ["Ga", 0.3333, 1.0, 0.167], ["Ga", 0.1667, 0.1667, 0.167], ["Ga", 0.3333, 0.5, 0.167], ["Ga", 0.5, 0.8333, 0.167], ["Ga", 0.5, 0.3333, 0.167], ["Ga", 0.6667, 0.6667, 0.167], ["Ga", 0.8333, 1.0, 0.167], ["Ga", 0.6667, 0.1667, 0.167], ["Ga", 0.8333, 0.5, 0.167], ["Ga", 0.0, 0.8333, 0.167], ["Ga", 1.0, 0.3333, 0.167], ["N", 0.0, 0.5, 0.1808], ["N", 0.1667, 0.8333, 0.1808], ["N", 0.0, 0.0, 0.1808], ["N", 0.1667, 0.3333, 0.1808], ["N", 0.3333, 0.6667, 0.1808], ["N", 0.3333, 0.1667, 0.1808], ["N", 0.5, 0.5, 0.1808], ["N", 0.6667, 0.8333, 0.1808], ["N", 0.5, 0.0, 0.1808], ["N", 0.6667, 0.3333, 0.1808], ["N", 0.8333, 0.6667, 0.1808], ["N", 0.8333, 0.1667, 0.1808], ["Ga", 0.0, 0.5, 0.2227], ["Ga", 0.1667, 0.8333, 0.2227], ["Ga", 0.0, 0.0, 0.2227], ["Ga", 0.1667, 0.3333, 0.2227], ["Ga", 0.3333, 0.6667, 0.2227], ["Ga", 0.3333, 0.1667, 0.2227], ["Ga", 0.5, 0.5, 0.2227], ["Ga", 0.6667, 0.8333, 0.2227], ["Ga", 0.5, 0.0, 0.2227], ["Ga", 0.6667, 0.3333, 0.2227], ["Ga", 0.8333, 0.6667, 0.2227], ["Ga", 0.8333, 0.1667, 0.2227], ["N", 0.1667, 0.6667, 0.2364], ["N", 0.3333, 1.0, 0.2364], ["N", 0.1667, 0.1667, 0.2364], ["N", 0.3333, 0.5, 0.2364], ["N", 0.5, 0.8333, 0.2364], ["N", 0.5, 0.3333, 0.2364], ["N", 0.6667, 0.6667, 0.2364], ["N", 0.8333, 1.0, 0.2364], ["N", 0.6667, 0.1667, 0.2364], ["N", 0.8333, 0.5, 0.2364], ["N", 0.0, 0.8333, 0.2364], ["N", 1.0, 0.3333, 0.2364], ["H", 0.3333, 1.0, 0.2583], ["H", 0.1667, 0.1667, 0.2583], ["H", 0.3333, 0.5, 0.2583], ["H", 0.5, 0.8333, 0.2583], ["H", 0.6667, 0.6667, 0.2583], ["H", 0.6667, 0.1667, 0.2583], ["H", 0.8333, 0.5, 0.2583], ["H", 0.0, 0.8333, 0.2583], ["H", 1.0, 0.3333, 0.2583], ["O", 0.433, 0.7037, 0.81], ["Al", 0.6599, 0.3198, 0.8484], ["Nd", 0.7428, 0.0184, 0.6802], ["O", 0.6838, 0.8232, 0.9624], ["O", 0.8259, 0.9299, 0.7446], ["O", 0.2058, 0.3573, 0.9561], ["O", 0.9549, 0.7294, 0.8594], ["O", 0.838, 0.6823, 0.9589], ["O", 0.6313, 0.6728, 0.7811], ["O", 0.6343, 0.7972, 0.8588], ["O", 0.9849, 0.5277, 0.9587], ["O", 0.0018, 0.9873, 0.6412], ["Al", 0.1774, 0.6083, 0.7567], ["O", 0.5128, 0.8293, 0.6946], ["Nd", 0.6551, 0.5284, 0.6753], ["O", 0.9461, 0.2676, 0.882], ["O", 0.702, 0.6625, 0.907], ["Al", 0.0719, 0.2154, 0.8758], ["O", 0.5413, 0.3434, 0.9134], ["Al", 0.2593, 0.6736, 0.8179], ["Al", 0.1672, 0.8277, 0.7109], ["O", 0.441, 0.9396, 0.6437], ["O", 0.3504, 0.208, 0.7763], ["Al", 0.4431, 0.065, 0.8367], ["O", 0.5626, 0.8753, 0.7595], ["Nd", 0.8941, 0.3354, 0.9277], ["O", 0.3133, 0.6607, 0.9641], ["Al", 0.4557, 0.5663, 0.798], ["Al", 0.4479, 0.8162, 0.7301], ["Al", 0.3135, 0.5367, 0.9412], ["O", 0.0674, 0.6465, 0.7359], ["Al", 0.5663, 0.7134, 0.8961], ["Al", 0.5242, 0.3299, 0.951], ["O", 0.6544, 0.4157, 0.7728], ["O", 0.0144, 0.0782, 0.8496], ["Al", 0.9026, 0.8724, 0.7192], ["Nd", 0.973, 0.1918, 0.7427], ["O", 0.226, 0.3151, 0.7259], ["O", 0.832, 0.386, 0.8389], ["O", 0.5557, 0.2278, 0.8182], ["O", 0.2304, 0.7273, 0.6819], ["Al", 0.2971, 0.9694, 0.6518], ["O", 0.8701, 0.2812, 0.6903], ["O", 0.9981, 0.5035, 0.6428], ["O", 0.7949, 0.797, 0.6877], ["O", 0.3285, 0.1317, 0.6396], ["O", 0.2624, 0.9745, 0.8324], ["O", 0.0649, 0.8882, 0.7323], ["Al", 0.2472, 0.5575, 0.8762], ["O", 0.8804, 0.8972, 0.8031], ["O", 0.3403, 0.8969, 0.7298], ["O", 0.8392, 0.4936, 0.904], ["Al", 0.9354, 0.0825, 0.8143], ["O", 0.0704, 0.7428, 0.911], ["O", 0.3257, 0.6329, 0.7359], ["Al", 0.7545, 0.2819, 0.7166], ["Al", 0.458, 0.083, 0.7297], ["O", 0.3557, 0.2515, 0.8667], ["O", 0.3252, 0.7287, 0.8548], ["Al", 0.6605, 0.662, 0.9462], ["O", 0.707, 0.8594, 0.64], ["O", 0.3022, 0.4423, 0.7833], ["O", 0.4038, 0.5145, 0.6872], ["Al", 0.3544, 0.4961, 0.6517], ["O", 0.0757, 0.4309, 0.766], ["Al", 0.6854, 0.4987, 0.8984], ["O", 0.5786, 0.8715, 0.912], ["Al", 0.8494, 0.8358, 0.6521], ["O", 0.5105, 0.9661, 0.9604], ["O", 0.7682, 0.4429, 0.7081], ["O", 0.5652, 0.4953, 0.9652], ["O", 0.2031, 0.3414, 0.642], ["O", 0.3448, 0.2071, 0.9587], ["O", 0.7978, 0.1223, 0.9557], ["Al", 0.5181, 0.2492, 0.7834], ["O", 0.8147, 0.2745, 0.7503], ["O", 0.0703, 0.5375, 0.8705], ["Nd", 0.3224, 0.8317, 0.9279], ["Al", 0.986, 0.3791, 0.8492], ["Al", 0.6567, 0.5601, 0.7566], ["Al", 0.3527, 0.2878, 0.7449], ["Al", 0.9075, 0.6048, 0.7197], ["O", 0.7546, 0.0249, 0.7948], ["O", 0.5018, 0.4944, 0.6379], ["O", 0.5497, 0.1633, 0.8682], ["O", 0.9876, 0.697, 0.6881], ["O", 0.3245, 0.0283, 0.9032], ["O", 0.3573, 0.6516, 0.6401], ["Nd", 0.7584, 0.6833, 0.8334], ["Al", 0.3535, 0.4977, 0.7228], ["O", 0.822, 0.6745, 0.6391], ["O", 0.4225, 0.569, 0.8773], ["O", 0.4937, 0.4936, 0.8267], ["O", 0.4898, 0.4762, 0.7389], ["O", 0.5145, 0.9625, 0.8225], ["Nd", 0.0892, 0.8714, 0.7868], ["Al", 0.5041, 0.8111, 0.8412], ["O", 0.9645, 0.259, 0.8204], ["O", 0.1318, 0.165, 0.9062], ["O", 0.1544, 0.8136, 0.6363], ["O", 0.6539, 0.4634, 0.8622], ["Al", 0.1765, 0.1847, 0.9431], ["Al", 0.7365, 0.87, 0.7766], ["Al", 0.0779, 0.6699, 0.6605], ["O", 0.5268, 0.1053, 0.7672], ["O", 0.0432, 0.0469, 0.9609], ["Al", 0.9834, 0.6224, 0.8831], ["O", 0.6625, 0.3062, 0.9609], ["O", 0.1528, 0.819, 0.9622], ["O", 0.9115, 0.6608, 0.7961], ["Al", 0.9961, 0.6897, 0.946], ["O", 0.9711, 0.0566, 0.7005], ["O", 0.0637, 0.1745, 0.7853], ["Al", 0.3946, 0.7841, 0.666], ["Al", 0.8509, 0.3372, 0.6559], ["Nd", 0.1883, 0.1576, 0.6796], ["O", 0.7073, 0.3589, 0.6443], ["Nd", 0.8811, 0.438, 0.7894], ["Al", 0.4375, 0.1959, 0.8909], ["O", 0.6053, 0.12, 0.7088], ["O", 0.1259, 0.5008, 0.8197], ["O", 0.2317, 0.9693, 0.6853], ["O", 0.3984, 0.1978, 0.7199], ["O", 0.8007, 0.6664, 0.7345], ["Al", 0.6514, 0.9514, 0.9453], ["Al", 0.1283, 0.3606, 0.797], ["Al", 0.385, 0.4168, 0.8569], ["Nd", 0.1272, 0.9634, 0.8743], ["O", 0.2003, 0.3811, 0.8599], ["Al", 0.588, 0.0033, 0.7859], ["O", 0.8262, 0.1809, 0.6398], ["O", 0.2129, 0.7262, 0.786], ["O", 0.4878, 0.6134, 0.9306], ["O", 0.2271, 0.5664, 0.9132]]}, "structure_after_r2scan": {"lattice_angstrom": [[9.567, 5.524, 0.0], [-9.567, 5.524, 0.0], [0.0, 0.0, 46.644]], "sites_fractional": [["Ga", 0.0001, 0.4986, 0.6019], ["Ga", 0.1597, 0.8273, 0.5973], ["Ga", 0.0037, 0.0022, 0.6019], ["Ga", 0.1686, 0.3307, 0.6037], ["Ga", 0.3364, 0.6644, 0.6006], ["Ga", 0.3333, 0.1654, 0.6019], ["Ga", 0.5042, 0.4994, 0.5996], ["Ga", 0.6706, 0.837, 0.6017], ["Ga", 0.492, 0.9923, 0.6034], ["Ga", 0.6686, 0.3343, 0.6054], ["Ga", 0.8309, 0.666, 0.6002], ["Ga", 0.8302, 0.1629, 0.602], ["N", 0.1676, 0.6613, 0.5876], ["N", 0.3312, 0.9962, 0.5875], ["N", 0.1685, 0.1676, 0.5881], ["N", 0.3333, 0.4971, 0.5877], ["N", 0.5013, 0.8334, 0.5885], ["N", 0.5031, 0.3303, 0.5886], ["N", 0.6662, 0.6691, 0.5868], ["N", 0.837, 0.0028, 0.5874], ["N", 0.6596, 0.1626, 0.5898], ["N", 0.8338, 0.4988, 0.5884], ["N", 0.9963, 0.833, 0.5864], ["N", 0.0013, 0.3322, 0.5893], ["Ga", 0.1666, 0.6649, 0.5455], ["Ga", 0.3343, 0.0005, 0.5458], ["Ga", 0.1667, 0.1669, 0.5463], ["Ga", 0.3327, 0.4989, 0.5459], ["Ga", 0.5008, 0.8341, 0.5461], ["Ga", 0.5011, 0.3324, 0.5464], ["Ga", 0.6667, 0.6676, 0.5455], ["Ga", 0.8342, 0.0007, 0.546], ["Ga", 0.6651, 0.1664, 0.5471], ["Ga", 0.8329, 0.4993, 0.5463], ["Ga", 0.9986, 0.8338, 0.5452], ["Ga", 0.0007, 0.333, 0.5467], ["N", 0.0, 0.5, 0.5321], ["N", 0.1667, 0.8333, 0.5321], ["N", 0.0, 0.0, 0.5321], ["N", 0.1667, 0.3333, 0.5321], ["N", 0.3333, 0.6667, 0.5321], ["N", 0.3333, 0.1667, 0.5321], ["N", 0.5, 0.5, 0.5321], ["N", 0.6667, 0.8333, 0.5321], ["N", 0.5, 0.0, 0.5321], ["N", 0.6667, 0.3333, 0.5321], ["N", 0.8333, 0.6667, 0.5321], ["N", 0.8333, 0.1667, 0.5321], ["Ga", 0.0, 0.5, 0.4902], ["Ga", 0.1667, 0.8333, 0.4902], ["Ga", 0.0, 0.0, 0.4902], ["Ga", 0.1667, 0.3333, 0.4902], ["Ga", 0.3333, 0.6667, 0.4902], ["Ga", 0.3333, 0.1667, 0.4902], ["Ga", 0.5, 0.5, 0.4902], ["Ga", 0.6667, 0.8333, 0.4902], ["Ga", 0.5, 0.0, 0.4902], ["Ga", 0.6667, 0.3333, 0.4902], ["Ga", 0.8333, 0.6667, 0.4902], ["Ga", 0.8333, 0.1667, 0.4902], ["N", 0.1667, 0.6667, 0.4764], ["N", 0.3333, 1.0, 0.4764], ["N", 0.1667, 0.1667, 0.4764], ["N", 0.3333, 0.5, 0.4764], ["N", 0.5, 0.8333, 0.4764], ["N", 0.5, 0.3333, 0.4764], ["N", 0.6667, 0.6667, 0.4764], ["N", 0.8333, 1.0, 0.4764], ["N", 0.6667, 0.1667, 0.4764], ["N", 0.8333, 0.5, 0.4764], ["N", 0.0, 0.8333, 0.4764], ["N", 1.0, 0.3333, 0.4764], ["Ga", 0.1667, 0.6667, 0.4345], ["Ga", 0.3333, 1.0, 0.4345], ["Ga", 0.1667, 0.1667, 0.4345], ["Ga", 0.3333, 0.5, 0.4345], ["Ga", 0.5, 0.8333, 0.4345], ["Ga", 0.5, 0.3333, 0.4345], ["Ga", 0.6667, 0.6667, 0.4345], ["Ga", 0.8333, 1.0, 0.4345], ["Ga", 0.6667, 0.1667, 0.4345], ["Ga", 0.8333, 0.5, 0.4345], ["Ga", 0.0, 0.8333, 0.4345], ["Ga", 1.0, 0.3333, 0.4345], ["N", 0.0, 0.5, 0.4208], ["N", 0.1667, 0.8333, 0.4208], ["N", 0.0, 0.0, 0.4208], ["N", 0.1667, 0.3333, 0.4208], ["N", 0.3333, 0.6667, 0.4208], ["N", 0.3333, 0.1667, 0.4208], ["N", 0.5, 0.5, 0.4208], ["N", 0.6667, 0.8333, 0.4208], ["N", 0.5, 0.0, 0.4208], ["N", 0.6667, 0.3333, 0.4208], ["N", 0.8333, 0.6667, 0.4208], ["N", 0.8333, 0.1667, 0.4208], ["Ga", 0.0, 0.5, 0.3788], ["Ga", 0.1667, 0.8333, 0.3788], ["Ga", 0.0, 0.0, 0.3788], ["Ga", 0.1667, 0.3333, 0.3788], ["Ga", 0.3333, 0.6667, 0.3788], ["Ga", 0.3333, 0.1667, 0.3788], ["Ga", 0.5, 0.5, 0.3788], ["Ga", 0.6667, 0.8333, 0.3788], ["Ga", 0.5, 0.0, 0.3788], ["Ga", 0.6667, 0.3333, 0.3788], ["Ga", 0.8333, 0.6667, 0.3788], ["Ga", 0.8333, 0.1667, 0.3788], ["N", 0.1667, 0.6667, 0.3651], ["N", 0.3333, 1.0, 0.3651], ["N", 0.1667, 0.1667, 0.3651], ["N", 0.3333, 0.5, 0.3651], ["N", 0.5, 0.8333, 0.3651], ["N", 0.5, 0.3333, 0.3651], ["N", 0.6667, 0.6667, 0.3651], ["N", 0.8333, 1.0, 0.3651], ["N", 0.6667, 0.1667, 0.3651], ["N", 0.8333, 0.5, 0.3651], ["N", 0.0, 0.8333, 0.3651], ["N", 1.0, 0.3333, 0.3651], ["H", 0.3333, 1.0, 0.3432], ["H", 0.1667, 0.1667, 0.3432], ["H", 0.3333, 0.5, 0.3432], ["H", 0.5, 0.8333, 0.3432], ["H", 0.6667, 0.6667, 0.3432], ["H", 0.6667, 0.1667, 0.3432], ["H", 0.8333, 0.5, 0.3432], ["H", 0.0, 0.8333, 0.3432], ["H", 1.0, 0.3333, 0.3432], ["Ga", 0.0012, 0.5076, 0.9978], ["Ga", 0.1647, 0.8332, 0.0009], ["Ga", 0.0042, 0.0061, 0.9984], ["Ga", 0.1715, 0.3395, 0.9977], ["Ga", 0.3336, 0.6713, 0.0021], ["Ga", 0.3303, 0.1686, 0.9997], ["Ga", 0.5053, 0.499, 0.0029], ["Ga", 0.6683, 0.8332, 0.0022], ["Ga", 0.5002, 0.9992, 0.999], ["Ga", 0.6711, 0.331, 0.9998], ["Ga", 0.8328, 0.6699, 0.9996], ["Ga", 0.8277, 0.158, 0.9962], ["N", 0.1636, 0.6664, 0.015], ["N", 0.334, 0.0026, 0.0124], ["N", 0.17, 0.1748, 0.0139], ["N", 0.3368, 0.5015, 0.0134], ["N", 0.5023, 0.8356, 0.0148], ["N", 0.5014, 0.3288, 0.0142], ["N", 0.669, 0.6683, 0.015], ["N", 0.836, 0.0021, 0.0133], ["N", 0.6685, 0.1639, 0.0133], ["N", 0.8332, 0.5023, 0.0132], ["N", 0.9989, 0.8373, 0.0136], ["N", 0.998, 0.3336, 0.0093], ["Ga", 0.1653, 0.6662, 0.056], ["Ga", 0.3338, 0.0006, 0.055], ["Ga", 0.1672, 0.168, 0.0553], ["Ga", 0.3331, 0.4995, 0.0555], ["Ga", 0.5004, 0.834, 0.056], ["Ga", 0.5001, 0.3317, 0.0558], ["Ga", 0.6679, 0.6674, 0.0564], ["Ga", 0.8346, 0.0014, 0.0551], ["Ga", 0.6672, 0.1659, 0.055], ["Ga", 0.8335, 0.5006, 0.0551], ["Ga", 0.9995, 0.8342, 0.0552], ["Ga", 0.9992, 0.3331, 0.0538], ["N", 0.0, 0.5, 0.0694], ["N", 0.1667, 0.8333, 0.0694], ["N", 0.0, 0.0, 0.0694], ["N", 0.1667, 0.3333, 0.0694], ["N", 0.3333, 0.6667, 0.0694], ["N", 0.3333, 0.1667, 0.0694], ["N", 0.5, 0.5, 0.0694], ["N", 0.6667, 0.8333, 0.0694], ["N", 0.5, 0.0, 0.0694], ["N", 0.6667, 0.3333, 0.0694], ["N", 0.8333, 0.6667, 0.0694], ["N", 0.8333, 0.1667, 0.0694], ["Ga", 0.0, 0.5, 0.1114], ["Ga", 0.1667, 0.8333, 0.1114], ["Ga", 0.0, 0.0, 0.1114], ["Ga", 0.1667, 0.3333, 0.1114], ["Ga", 0.3333, 0.6667, 0.1114], ["Ga", 0.3333, 0.1667, 0.1114], ["Ga", 0.5, 0.5, 0.1114], ["Ga", 0.6667, 0.8333, 0.1114], ["Ga", 0.5, 0.0, 0.1114], ["Ga", 0.6667, 0.3333, 0.1114], ["Ga", 0.8333, 0.6667, 0.1114], ["Ga", 0.8333, 0.1667, 0.1114], ["N", 0.1667, 0.6667, 0.1251], ["N", 0.3333, 1.0, 0.1251], ["N", 0.1667, 0.1667, 0.1251], ["N", 0.3333, 0.5, 0.1251], ["N", 0.5, 0.8333, 0.1251], ["N", 0.5, 0.3333, 0.1251], ["N", 0.6667, 0.6667, 0.1251], ["N", 0.8333, 1.0, 0.1251], ["N", 0.6667, 0.1667, 0.1251], ["N", 0.8333, 0.5, 0.1251], ["N", 0.0, 0.8333, 0.1251], ["N", 1.0, 0.3333, 0.1251], ["Ga", 0.1667, 0.6667, 0.167], ["Ga", 0.3333, 1.0, 0.167], ["Ga", 0.1667, 0.1667, 0.167], ["Ga", 0.3333, 0.5, 0.167], ["Ga", 0.5, 0.8333, 0.167], ["Ga", 0.5, 0.3333, 0.167], ["Ga", 0.6667, 0.6667, 0.167], ["Ga", 0.8333, 1.0, 0.167], ["Ga", 0.6667, 0.1667, 0.167], ["Ga", 0.8333, 0.5, 0.167], ["Ga", 0.0, 0.8333, 0.167], ["Ga", 1.0, 0.3333, 0.167], ["N", 0.0, 0.5, 0.1808], ["N", 0.1667, 0.8333, 0.1808], ["N", 0.0, 0.0, 0.1808], ["N", 0.1667, 0.3333, 0.1808], ["N", 0.3333, 0.6667, 0.1808], ["N", 0.3333, 0.1667, 0.1808], ["N", 0.5, 0.5, 0.1808], ["N", 0.6667, 0.8333, 0.1808], ["N", 0.5, 0.0, 0.1808], ["N", 0.6667, 0.3333, 0.1808], ["N", 0.8333, 0.6667, 0.1808], ["N", 0.8333, 0.1667, 0.1808], ["Ga", 0.0, 0.5, 0.2227], ["Ga", 0.1667, 0.8333, 0.2227], ["Ga", 0.0, 0.0, 0.2227], ["Ga", 0.1667, 0.3333, 0.2227], ["Ga", 0.3333, 0.6667, 0.2227], ["Ga", 0.3333, 0.1667, 0.2227], ["Ga", 0.5, 0.5, 0.2227], ["Ga", 0.6667, 0.8333, 0.2227], ["Ga", 0.5, 0.0, 0.2227], ["Ga", 0.6667, 0.3333, 0.2227], ["Ga", 0.8333, 0.6667, 0.2227], ["Ga", 0.8333, 0.1667, 0.2227], ["N", 0.1667, 0.6667, 0.2364], ["N", 0.3333, 1.0, 0.2364], ["N", 0.1667, 0.1667, 0.2364], ["N", 0.3333, 0.5, 0.2364], ["N", 0.5, 0.8333, 0.2364], ["N", 0.5, 0.3333, 0.2364], ["N", 0.6667, 0.6667, 0.2364], ["N", 0.8333, 1.0, 0.2364], ["N", 0.6667, 0.1667, 0.2364], ["N", 0.8333, 0.5, 0.2364], ["N", 0.0, 0.8333, 0.2364], ["N", 1.0, 0.3333, 0.2364], ["H", 0.3333, 1.0, 0.2583], ["H", 0.1667, 0.1667, 0.2583], ["H", 0.3333, 0.5, 0.2583], ["H", 0.5, 0.8333, 0.2583], ["H", 0.6667, 0.6667, 0.2583], ["H", 0.6667, 0.1667, 0.2583], ["H", 0.8333, 0.5, 0.2583], ["H", 0.0, 0.8333, 0.2583], ["H", 1.0, 0.3333, 0.2583], ["O", 0.4189, 0.7072, 0.8097], ["Al", 0.6455, 0.3206, 0.8479], ["Nd", 0.7349, 0.0192, 0.681], ["O", 0.6744, 0.8243, 0.9622], ["O", 0.817, 0.9378, 0.7447], ["O", 0.2019, 0.3642, 0.9557], ["O", 0.9391, 0.7354, 0.8602], ["O", 0.8328, 0.685, 0.9588], ["O", 0.6218, 0.6766, 0.7817], ["O", 0.6216, 0.7958, 0.8582], ["O", 0.9759, 0.524, 0.9582], ["O", 0.9997, 0.9928, 0.6416], ["Al", 0.165, 0.6093, 0.7568], ["O", 0.506, 0.8337, 0.6949], ["Nd", 0.6629, 0.5409, 0.6755], ["O", 0.9332, 0.2724, 0.8835], ["O", 0.6915, 0.6652, 0.9068], ["Al", 0.0572, 0.218, 0.8764], ["O", 0.5312, 0.3457, 0.9128], ["Al", 0.2448, 0.6767, 0.8176], ["Al", 0.1544, 0.8255, 0.7117], ["O", 0.4302, 0.9385, 0.6441], ["O", 0.3376, 0.212, 0.7768], ["Al", 0.4268, 0.0651, 0.8366], ["O", 0.5521, 0.878, 0.7596], ["Nd", 0.8655, 0.3307, 0.9281], ["O", 0.308, 0.6666, 0.9642], ["Al", 0.4429, 0.5703, 0.7981], ["Al", 0.4375, 0.8189, 0.7302], ["Al", 0.3058, 0.5446, 0.9407], ["O", 0.0576, 0.6472, 0.735], ["Al", 0.5536, 0.714, 0.8958], ["Al", 0.5169, 0.3329, 0.9504], ["O", 0.645, 0.4153, 0.7731], ["O", 0.0024, 0.0806, 0.8503], ["Al", 0.8933, 0.8782, 0.7197], ["Nd", 0.9648, 0.198, 0.7423], ["O", 0.2137, 0.3196, 0.7255], ["O", 0.8168, 0.3819, 0.8385], ["O", 0.5396, 0.2283, 0.8182], ["O", 0.2216, 0.7293, 0.6821], ["Al", 0.2848, 0.9669, 0.6527], ["O", 0.8564, 0.2749, 0.6917], ["O", 0.9929, 0.5014, 0.6436], ["O", 0.7883, 0.8021, 0.6878], ["O", 0.3175, 0.1295, 0.6404], ["O", 0.2449, 0.9733, 0.8331], ["O", 0.0493, 0.8826, 0.7333], ["Al", 0.2358, 0.5652, 0.8762], ["O", 0.8733, 0.8993, 0.8029], ["O", 0.3277, 0.897, 0.7298], ["O", 0.8277, 0.4985, 0.9045], ["Al", 0.9248, 0.085, 0.8145], ["O", 0.0626, 0.7471, 0.9108], ["O", 0.3148, 0.6352, 0.7359], ["Al", 0.7396, 0.2784, 0.7176], ["Al", 0.4417, 0.0832, 0.7296], ["O", 0.3425, 0.2564, 0.8665], ["O", 0.313, 0.7317, 0.8543], ["Al", 0.6524, 0.664, 0.9457], ["O", 0.7037, 0.8675, 0.6405], ["O", 0.2859, 0.4475, 0.7845], ["O", 0.408, 0.5191, 0.6883], ["Al", 0.3571, 0.4985, 0.653], ["O", 0.0588, 0.4326, 0.766], ["Al", 0.6739, 0.5023, 0.8975], ["O", 0.5645, 0.8711, 0.9119], ["Al", 0.8459, 0.8435, 0.6524], ["O", 0.4995, 0.9677, 0.9602], ["O", 0.7554, 0.4405, 0.7089], ["O", 0.5623, 0.498, 0.9651], ["O", 0.2053, 0.3427, 0.6432], ["O", 0.3383, 0.2116, 0.9589], ["O", 0.7863, 0.1228, 0.9557], ["Al", 0.5047, 0.2503, 0.7833], ["O", 0.7992, 0.2666, 0.7511], ["O", 0.0574, 0.5418, 0.8709], ["Nd", 0.3107, 0.835, 0.9279], ["Al", 0.9741, 0.3827, 0.8497], ["Al", 0.6455, 0.5606, 0.7575], ["Al", 0.3364, 0.2874, 0.7452], ["Al", 0.8944, 0.6043, 0.7203], ["O", 0.7396, 0.0221, 0.7963], ["O", 0.5042, 0.4983, 0.6388], ["O", 0.5342, 0.1654, 0.8681], ["O", 0.9706, 0.6894, 0.6878], ["O", 0.3088, 0.0299, 0.903], ["O", 0.3551, 0.6518, 0.641], ["Nd", 0.7439, 0.6838, 0.8328], ["Al", 0.3465, 0.5016, 0.7231], ["O", 0.819, 0.6825, 0.6392], ["O", 0.4086, 0.5702, 0.8774], ["O", 0.4833, 0.5005, 0.8269], ["O", 0.4749, 0.4754, 0.7412], ["O", 0.5008, 0.9655, 0.8225], ["Nd", 0.0687, 0.8632, 0.787], ["Al", 0.4926, 0.8142, 0.8408], ["O", 0.9543, 0.261, 0.8213], ["O", 0.1211, 0.1672, 0.9062], ["O", 0.145, 0.8111, 0.6365], ["O", 0.648, 0.4692, 0.8613], ["Al", 0.1697, 0.1903, 0.9427], ["Al", 0.7266, 0.8737, 0.7768], ["Al", 0.0685, 0.6687, 0.661], ["O", 0.5108, 0.1053, 0.767], ["O", 0.0378, 0.0565, 0.9615], ["Al", 0.9713, 0.6275, 0.8831], ["O", 0.6546, 0.3066, 0.9603], ["O", 0.1445, 0.8156, 0.9623], ["O", 0.8902, 0.6522, 0.7961], ["Al", 0.988, 0.6877, 0.9455], ["O", 0.9624, 0.0599, 0.7008], ["O", 0.0482, 0.1786, 0.7848], ["Al", 0.3866, 0.7847, 0.6665], ["Al", 0.844, 0.3359, 0.6571], ["Nd", 0.1811, 0.1578, 0.6804], ["O", 0.7046, 0.3631, 0.645], ["Nd", 0.8666, 0.4331, 0.7902], ["Al", 0.4215, 0.1975, 0.8905], ["O", 0.5889, 0.1203, 0.7087], ["O", 0.1069, 0.5053, 0.8195], ["O", 0.2123, 0.9649, 0.6856], ["O", 0.3743, 0.1925, 0.7197], ["O", 0.784, 0.6647, 0.7339], ["Al", 0.6389, 0.9507, 0.945], ["Al", 0.1121, 0.3633, 0.7972], ["Al", 0.3691, 0.42, 0.8564], ["Nd", 0.114, 0.9667, 0.8736], ["O", 0.1842, 0.3857, 0.8604], ["Al", 0.576, 0.0053, 0.7859], ["O", 0.8197, 0.1804, 0.6408], ["O", 0.1984, 0.7296, 0.7856], ["O", 0.4791, 0.6129, 0.9306], ["O", 0.2298, 0.5913, 0.9129]]}, "definitions": "The barrier for holes is the channel's valence edge less the insulator's, and that for electrons is the insulator's conduction edge less the channel's. By our own rule, the glass's valence edge passes over one filled level for every 20 anions, which in oxides usually puts it 0.2 to 0.7 eV under the highest, and with nitrogen can put it further. Its conduction edge passes over up to as many empty levels that are spread over fewer than ten atoms.", "run_times": ["r²SCAN and HSE06 on the channel's crystal in our DFT code (4 atoms): 11 s on 16 vCPUs (Intel Xeon).", "melt, quench and vibrations of the glass with PET-MAD, 6 runs (115 atoms): 941 to 2,839 s each on 4 vCPUs (AMD EPYC, Intel Xeon).", "r²SCAN relaxation of the glass in our DFT code, 6 runs (115 atoms): 229 to 498 s each on 16 vCPUs (AMD EPYC, Intel Xeon).", "levels of the glass in our DFT code, once with HSE06 and twice with dielectric-dependent PBE0, 6 runs (115 atoms): 176 to 435 s each on 16 vCPUs (AMD EPYC, Intel Xeon).", "melt and quench of the insulator on the channel with PET-MAD, 10 runs (302 atoms): 724 to 2,618 s each on 16 vCPUs (AMD EPYC, Intel Xeon).", "r²SCAN relaxation of the stack in our DFT code, 10 runs (392 atoms): 469 to 1,526 s each on 16 vCPUs (AMD EPYC, Intel Xeon)."]}